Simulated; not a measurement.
{"formula": "HgIr2S4", "space_group": "Fd-3m", "property": "relaxed structure and formation energy", "method": {"name": "r²SCAN", "program": "our DFT code", "known_error": "On compounds other than oxides and halides in our tests, it missed measured formation enthalpies by 0.06 eV per atom and volumes by 1.6% on average. Its competing phases and elements may have used any of our builds. Put on one zero, their energies agreed within 0.13 meV per atom in nine of ten, but about one magnetic run in fifty ended in another state."}, "notes": ["A learned potential took the relaxation's first steps, and DFT finished it. No distortion of lower symmetry was looked for, except any that an order of spins or orbitals brings, so the crystal may be unstable against one.", "The values with spin–orbit coupling rest on a further run, with no atom moved. All the others leave it out. In our tests on six compounds, our DFT code and VASP differed by 0.01 eV per atom on average in the coupling's effect on the formation energy.", "The hull is built from a list of measured and predicted phases of these elements, in the same method. Most of those were relaxed by a learned potential and then loosely by DFT, which in a few left the potential's cell as it was.", "In our tests the cohesive energies of 22 transition metals missed by 0.4 eV per atom on average, and a compound carries its elements' errors in proportion.", "Our list of phases has no other structure of this formula, so none was compared."], "caution": "Some of these results are doubtful; see the notes after them.", "values": {"formation_energy_eV_per_atom": -0.471, "energy_above_hull_meV_per_atom": 0, "cohesive_energy_eV_per_atom": 4.26, "band_gap_eV": 1.09, "gap_is_direct": false, "least_direct_gap_eV": 1.15, "density_g_per_cm3": 8.82, "volume_Å3_per_atom": 19.19, "magnetic_order": "none", "formation_energy_with_spin_orbit_eV_per_atom": -0.481, "band_gap_with_spin_orbit_eV": 1.03, "least_direct_gap_with_spin_orbit_eV": 1.12, "dimensions_of_bonding": 3, "is_polar": false, "nearest_neighbours_Å": {"Ir–S": 2.38, "Hg–S": 2.56}, "neighbours": {"Hg": "4 S at 2.56 Å [HgS₄ tetrahedron]", "Ir": "6 S at 2.38 Å [IrS₆ octahedron, angles 80 to 100°]", "S": "3 Ir at 2.38 Å and 1 Hg at 2.56 Å"}, "shortest_distances_of_other_pairs_Å": {"Ir–Ir": 3.62}, "lowest_mixture_of_other_formulas": [{"formula": "HgIr4S8", "space_group": "C2/m", "share_of_atoms": 0.929, "formation_energy_eV_per_atom": -0.503, "structure_is_by_analogy": true}, {"formula": "Hg", "share_of_atoms": 0.071}], "energy_above_that_mixture_meV_per_atom": -3}, "structure": {"origin_choice": 2, "cell": {"a": 10.242}, "sites": [["Hg", "8a", 0.125, 0.125, 0.125], ["Ir", "16d", 0.5, 0.5, 0.5], ["S", "32e", 0.2691, 0.2691, 0.2691]], "relaxed_in": "r²SCAN", "before_relaxation": {"source": "a guess, made by putting other elements into a structure that a learned potential had relaxed, and scaling its cell", "space_group": "Fd-3m", "origin_choice": 2, "cell": {"a": 10.483}, "sites": [["Hg", "8a", 0.125, 0.125, 0.125], ["Ir", "16d", 0.5, 0.5, 0.5], ["S", "32e", 0.2699, 0.2699, 0.2699]]}}, "notes_on_the_results": {"notes": ["Through its 4 S, Hg shares corners with 12 Ir. Through its 6 S, Ir shares edges with 6 Ir, and corners with 6 Hg.", "The formation energy is relative to solid Hg, fcc Ir and orthorhombic S₈.", "The relaxed crystal is itself among the listed phases, one from our own calculations.", "No moments survive from a start with parallel spins.", "The band gap is indirect, from a point near k = (0.78, 0.67, 0) to a point near k = (0.86, 0, 0). At their nearest, the two edges' k-points lie 0.26 Å⁻¹ apart. The least direct gap lies at a point near k = (0.86, 0, 0). Here k is in the reciprocal axes of the conventional cell.", "Without spin–orbit coupling, a narrow gap in r²SCAN of a compound of Sb, Te, Hg or Tl can be too wide as well as too narrow."]}, "run_times": {"relaxation_and_ground_state": ["The learned potential PET-MAD, first guess at the structure, which DFT may not use (14 atoms): 15 s on 4 vCPUs (AMD EPYC).", "Our DFT code, r²SCAN single point, 3 runs (14 atoms): from 5 s (5×5×5 k-mesh) to 13 s (4×4×4 k-mesh, spin-polarised) on 4 vCPUs (Intel Xeon), summing to 26 s.", "Our DFT code, r²SCAN relaxation (14 atoms, 4×4×4 k-mesh, 6 steps): 15 s on 4 vCPUs (Intel Xeon).", "Our DFT code, r²SCAN single point with band energies, 3 runs (14 atoms, 4×4×4 k-mesh): from 5 s (bands at 12 k-points) to 10 s (bands at 24 k-points) on 4 vCPUs, summing to 22 s.", "Our DFT code, r²SCAN+SOC single point with band energies (14 atoms, 3×3×3 k-mesh, bands at 10 k-points): 6 s on 16 vCPUs (AMD EPYC).", "Together these used 6.8 vCPU-minutes."]}}